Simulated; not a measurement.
{"step": "CH3Cl* → CH3* + Cl*", "face": "RhAl(110)", "about": "Part of a network of reactions for the thermal atomic layer deposition of RhAl on itself. The slab was cut from the crystal at rev-vdW-DF2's lattice (a = 2.990 Å), and is 6.4 Å thick, with its lowest 50% of atoms held and Al and Rh outermost. In rev-vdW-DF2 it had the lowest surface energy of 8 endings of 5 low-index faces that aren't polar, each in its smallest cell, at chemical potentials midway between those of the film's equilibria with its two neighbouring solids. In rev-vdW-DF2's tests of this slab with Cl, CO and an adatom, a finer k-mesh than the energies' moved an energy of adsorption by up to 0.04 eV (2.3%), a wider cell (where the site was the same) by 0.009 eV (0.5%), and more held layers by 0.06 eV (3.7%), where the percentages are of those energies' mean size.", "method": "Plane-wave PAW DFT in our DFT code. rev-vdW-DF2 made the structures and vibrations, from starts that learned potentials proposed, and r²SCAN+rVV10, optB88-vdW and RPBE are single points on those structures. optB88-vdW is close kin to rev-vdW-DF2, so their agreement shows little, and RPBE has no dispersion, so it binds large fragments too weakly. A star marks what is adsorbed. Each fragment is alone in its cell on a clean face, where a film that grows is crowded and rough. Energies are electronic, with no zero-point energy unless they say so. The slab is Al32Rh32, with its lowest 32 atoms held, in a cell of 1.01 nm² by 25 Å, with a dipole correction. Its k-mesh is 2×2 shifted for structures and 3×3 for energies, which are extrapolated from a Gaussian smearing of 0.2 eV. Each energy had a search for lower electronic states. rev-vdW-DF2's also tested for a magnet, and the other methods have spin only where it found one. Wavenumbers are with the slab held still, so by the reduced mass the stretch of a bond to one of its atoms is too low, by up to about half where that atom is much the lighter. Reactants and products are each at their lowest found, and apart, from runs that aren't among those timed here. Free molecules and solids were relaxed in rev-vdW-DF2 too, in cells and meshes of their own, and each method has one cutoff for them and the slab. Atoms count as bonded within 1.22 times the sum of their covalent radii plus 0.1 Å, and hollows of different stacking aren't told apart.", "search": "The learned potential PET-MAD began 18 scans and 40 guesses with the bonds half made, and refined the lowest, which it also tried at 24 other places. Another learned potential climbed from 32 copies of the lowest tops. DFT tried 4 of the lowest paths, and a lower one may exist. Moves between sites and conformers are taken to be faster than the step. One calculator jumped between all these structures, which is the likely cause of any warning on its trajectory's energy.", "known_errors": ["Against 15 barriers of small molecules on Ru, Rh, Ir and NiAl, derived from measurements (three are those of functionals that match molecular beams, one of them RPBE), the mean absolute error was 0.41 eV (46% of the mean size) in rev-vdW-DF2, 0.50 (55%) in r²SCAN+rVV10, 0.35 (39%) in optB88-vdW and 0.16 (18%) in RPBE. On average rev-vdW-DF2 put the 7 from the gas 0.56 eV (77%) too low, the 5 splittings on the surface 0.29 eV (31%) too low and the 3 recombinations 0.28 eV (22%) too high. In rev-vdW-DF2, 29 differences between them of over 0.2 eV (0.87 on average) were 58% off, and 86% had the right sign. So rev-vdW-DF2 missed our pass mark (0.2 eV and 25%, with differences under 50% off and 85% right in sign). RPBE met it. Trends between faces are barely tested. No measured case had a halogen, a precursor or a large ligand, or was on Mo or a silicide.", "A random 162 steps were searched again on PET-MAD alone, about three times as hard and from another seed. In rev-vdW-DF2 its top was over 0.1 eV lower (about 14% of a typical barrier) in 24, and that much higher in 11. Only 10 of the lower ones were converged saddles that lead to the products, and those were at most 0.5 eV lower.", "As a test of the program alone, VASP made r²SCAN+rVV10 single points on the same structures for 1099 steps of smaller fragments without spin. Its barriers differed from our DFT code's by a mean 0.004 eV (0.6% of their mean size), and by at most 0.03."], "outcome": "The top is a saddle that was converged on DFT's forces, with a negative curvature along its mode. DFT relaxations from its two sides gave the structures before and after it. Those could stop at 0.05 eV/Å, so either may be a shelf and no true minimum.", "top_above_the_reactants_eV": {"rev-vdW-DF2": 0.78, "r²SCAN+rVV10": 0.69, "optB88-vdW": 0.73, "RPBE": 0.79, "range": "0.10 eV, 13% of their mean size (0.09 eV without RPBE)"}, "top_above_the_free_molecule_eV": {"rev-vdW-DF2": 0.3, "r²SCAN+rVV10": 0.1, "optB88-vdW": 0.24, "RPBE": 0.88, "range": "0.78 eV, 205% of their mean size (0.20 eV without RPBE)", "signs": "agree"}, "reaction_energy_eV": {"rev-vdW-DF2": -1.11, "r²SCAN+rVV10": -1.33, "optB88-vdW": -1.05, "RPBE": -0.82, "range": "0.51 eV, 47% of their mean size (0.28 eV without RPBE)", "signs": "agree"}, "rates": {"about": "By transition-state theory, at kT/h over the highest in free energy of the top and the two sides, with no tunnelling, diffusion or count of equivalent paths. Where two fragments meet, a constant is per site, and is to be multiplied by both coverages. The adsorbate's atoms vibrate harmonically on a rigid slab, with imaginary modes and those under 50 cm⁻¹ raised to that, which understates the entropy of what is loosely bound.", "°C": [200, 300, 400], "forward": {"rev-vdW-DF2_zero_point_change_to_the_top_eV": -0.12, "rev-vdW-DF2_prefactor_over_the_top_at_300_°C_per_s": "1.6e+13", "log10_rate_constant_per_s": {"rev-vdW-DF2": [6.1, 7.4, 8.4], "r²SCAN+rVV10": [7.0, 8.2, 9.0], "optB88-vdW": [6.6, 7.8, 8.7], "RPBE": [6.0, 7.4, 8.3], "range": [1.0, 0.8, 0.7], "range_without_RPBE": [0.9, 0.8, 0.6]}}, "backward": {"rev-vdW-DF2_zero_point_change_to_the_top_eV": -0.03, "rev-vdW-DF2_prefactor_over_the_top_at_300_°C_per_s": "2.0e+14", "log10_rate_constant_per_s": {"rev-vdW-DF2": [-5.6, -2.1, 0.4], "r²SCAN+rVV10": [-7.0, -3.2, -0.5], "optB88-vdW": [-4.5, -1.2, 1.2], "RPBE": [-2.6, 0.5, 2.6], "range": [4.4, 3.7, 3.1], "range_without_RPBE": [2.5, 2.0, 1.7]}}, "from_the_gas": {"about": "Of an ideal gas that is trapped at every collision, and then either leaves or takes this step, on 15 sites a nm².", "collisions_per_site_and_s_at_10_Pa": [11000.0, 10000.0, 9500.0], "log10_chance_per_collision": {"rev-vdW-DF2": [-4.5, -3.9, -3.4], "r²SCAN+rVV10": [-2.3, -2.0, -1.8], "optB88-vdW": [-3.9, -3.3, -2.9], "RPBE": [-10.7, -8.9, -7.7], "range": [8.4, 6.9, 5.9], "range_without_RPBE": [2.2, 1.9, 1.6]}}}, "in_rev-vdW-DF2": {"apart": {"CH3Cl*": "Cl to 1 Rh", "CH3*": "C to 1 Al and 2 Rh", "Cl*": "Cl to 1 Al and 2 Rh"}, "along_the_path": {"before": {"eV_against_the_top_on_the_structures_mesh": -0.77, "parting_C1–Cl5_Å": 1.81, "bonded": "Cl to 1 Rh"}, "top": {"eV_against_the_top_on_the_structures_mesh": 0.0, "parting_C1–Cl5_Å": 2.48, "bonded": "Cl to 1 Al and 2 Rh"}, "after": {"eV_against_the_top_on_the_structures_mesh": -1.85, "parting_C1–Cl5_Å": 3.7, "bonded": "C to 1 Al and 2 Rh; Cl to 1 Al and 2 Rh"}}, "at_the_top": {"bonds_to_the_slab_Å": {"Cl5–Al(s)": [2.4], "Cl5–Rh(s)": [2.6, 2.79]}, "own_bonds_Å": {"C1–H2": 1.09, "C1–H3": 1.09, "C1–H4": 1.09}, "bader_charge_e": -0.47, "bader_charges_e": {"C1": -0.06, "H2": 0.06, "H3": 0.06, "H4": 0.06, "Cl5": -0.57}, "work_function_eV": {"clean": 5.05, "with_it": 4.63}, "d_band_centre_of_the_bonded_atoms_when_clean_eV": -1.61, "moment_of_the_cell_μB": 0.71, "largest_move_of_a_slab_atom_Å": 0.1, "wavenumbers_cm-1": "226i 41 64 82 87 114 183 471 498 802 1363 1369 3015 3185 3194", "structure_Å": "C1 0.00 0.00 3.66; H2 0.51 0.43 4.51; H3 0.10 -1.07 3.47; H4 -0.86 0.52 3.24; Cl5 1.62 0.75 1.93; Al(s) 0.55 1.71 0.01; Rh(s) 3.23 1.59 -0.17; Rh(s) 1.57 -0.80 -0.16"}}, "notes": ["No barrier was sought between the gas and its adsorbed state."], "run_times": ["a search for a fragment's poses with the learned potential PET-MAD (69 atoms): 95 s on 16 vCPUs (AMD EPYC).", "a search for a step's saddles with the learned potential PET-MAD (69 atoms): 492 s on 16 vCPUs (AMD EPYC).", "rev-vdW-DF2 search for a saddle and its ends in our DFT code, with the learned potential PET-MAD choosing the steps, 3 runs (69 atoms): 575 to 765 s each on 16 vCPUs (AMD EPYC).", "rev-vdW-DF2 relaxation of a slab in our DFT code (64 atoms): 21 s on 16 vCPUs (AMD EPYC).", "rev-vdW-DF2 single point on a slab in our DFT code, with a search for lower electronic states, 4 runs (64 to 69 atoms): 12 to 630 s each on 16 vCPUs (AMD EPYC, Intel Xeon).", "r²SCAN+rVV10 single point on a slab in our DFT code, with a search for lower electronic states, 3 runs (64 to 69 atoms): 72 to 672 s each on 16 vCPUs (AMD EPYC, Intel Xeon).", "optB88-vdW single point on a slab in our DFT code, with a search for lower electronic states, 3 runs (64 to 69 atoms): 21 to 136 s each on 16 vCPUs (AMD EPYC).", "RPBE single point on a slab in our DFT code, with a search for lower electronic states, 3 runs (64 to 69 atoms): 18 to 232 s each on 16 vCPUs (AMD EPYC, Intel Xeon).", "searches for saddles and their ends with a learned potential, and not DFT (69 atoms): 49 s on one shared H100.", "rev-vdW-DF2 force constants of an adsorbate by finite differences in our DFT code, 2 runs (69 atoms): 435 to 1,123 s each on 16 vCPUs (AMD EPYC, Intel Xeon)."]}